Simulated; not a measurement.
{"formula": "Hf2TaZn", "space_group": "P4/mmm", "property": "relaxed structure and formation energy", "method": {"name": "r²SCAN", "program": "dft", "known_error": "On alloys and other crystals with few anions or none in our tests, it missed measured formation enthalpies by 0.05 eV per atom and volumes by 1.5% on average. Its competing phases and elements may have used any of our builds. Put on one zero, their energies agreed within 0.13 meV per atom in nine of ten, but about one magnetic run in fifty ended in another state."}, "notes": ["A learned potential took the relaxation's first steps, and DFT finished it. No distortion of lower symmetry was looked for, except any that an order of spins or orbitals brings, so the crystal may be unstable against one.", "The values with spin–orbit coupling rest on a further run, with no atom moved. All the others leave it out.", "The hull is built from a list of measured and predicted phases of these elements, in the same method. Most of those were relaxed by a learned potential and then loosely by DFT, which in a few left the potential's cell as it was.", "In our tests the cohesive energies of 22 transition metals missed by 0.4 eV per atom on average, and a compound carries its elements' errors in proportion.", "The states at the Fermi level are averaged over about 0.1 eV.", "The formation energy is relative to hcp Hf, bcc Ta and hcp Zn.", "Our list of phases has no other structure of this formula, so none was compared."], "values": {"formation_energy_eV_per_atom": -0.058, "energy_above_hull_meV_per_atom": 96, "cohesive_energy_eV_per_atom": 5.6, "band_gap_eV": 0.0, "states_at_fermi_level_per_eV_per_atom": 0.94, "unenhanced_sommerfeld_coefficient_mJ_per_K2_per_mol_of_atoms": 2.21, "density_g_per_cm3": 13.06, "volume_Å3_per_atom": 19.17, "magnetic_order": "none", "formation_energy_with_spin_orbit_eV_per_atom": -0.062, "band_gap_with_spin_orbit_eV": 0.0, "states_at_fermi_level_with_spin_orbit_per_eV_per_atom": 0.96, "dimensions_of_bonding": 3, "is_polar": false, "nearest_neighbours_Å": {"Hf–Zn": 2.88, "Hf–Ta": 2.97}, "neighbours": {"Hf": "4 Zn at 2.88 Å, 4 Ta at 2.97 Å and 6 Hf (4 at 3.26, 1 at 3.47 and 1 at 3.76 Å)", "Ta": "8 Hf at 2.97 Å and 4 Ta at 3.26 Å", "Zn": "8 Hf at 2.88 Å and 4 Zn at 3.26 Å"}, "shortest_distances_of_other_pairs_Å": {"Ta–Zn": 3.61}, "lowest_mixture_of_other_formulas": [{"formula": "Hf2Zn", "space_group": "I4/mmm", "share_of_atoms": 0.75, "formation_energy_eV_per_atom": -0.202, "structure_is_from": "the Materials Project"}, {"formula": "Ta", "space_group": "P-42_1m", "share_of_atoms": 0.25, "formation_energy_eV_per_atom": -0.01, "lies_below_the_elements_reference": true, "structure_is_from": "the Materials Project"}], "energy_above_that_mixture_meV_per_atom": 96}, "structure": {"cell": {"a": 3.258, "c": 7.224}, "sites": [["Hf", "2g", 0, 0, 0.26], ["Ta", "1c", 0.5, 0.5, 0], ["Zn", "1d", 0.5, 0.5, 0.5]], "relaxed_in": "r²SCAN", "before_relaxation": {"source": "a calculated one from the Alexandria database", "space_group": "P4/mmm", "cell": {"a": 3.328, "c": 6.981}, "sites": [["Hf", "2g", 0, 0, 0.2558], ["Ta", "1c", 0.5, 0.5, 0], ["Zn", "1d", 0.5, 0.5, 0.5]]}}, "notes_on_the_results": {"notes": ["No lower state came from starting with parallel or opposed spins."]}, "run_times": {"relaxation_and_ground_state": ["The learned potential PET-MAD, first guess at the structure, which DFT may not use (4 atoms): 10 s on 4 vCPUs (AMD EPYC).", "r²SCAN single point, 17 runs: from 7 s (4 atoms, 512 k-points, light settings) to 31 s (8 atoms, 216 k-points, spin-polarised, light settings) on 4 vCPUs (Intel Xeon), summing to 4.3 min.", "r²SCAN relaxation (4 atoms, 486 k-points, 6 steps): 13 s on 4 vCPUs (Intel Xeon).", "r²SCAN relaxation (4 atoms, 2,700 k-points, 4 steps): 10 s on 16 vCPUs (Intel Xeon).", "r²SCAN single point with band energies (4 atoms, 576 k-points, bands at 270 k-points): 22 s on 4 vCPUs (Intel Xeon).", "r²SCAN single point with density of states (4 atoms, 2,000 k-points): 24 s on 4 vCPUs (Intel Xeon).", "r²SCAN+SOC single point with density of states (4 atoms, 2,000 k-points): 26 s on 16 vCPUs (Intel Xeon).", "Together these used 31 vCPU-minutes."]}}